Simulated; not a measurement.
{"formula": "CoCrO3", "space_group": "R-3", "property": "dielectric response", "method": {"name": "r²SCAN+U (U = 2.3 eV on Co and 1 eV on Cr) finite displacements for the vibrations and the Born charges, by forces and Berry phases, and HSE06 perturbation theory for the electronic permittivity, at 0 K, in its magnetic order", "program": "dft", "known_error": "In our tests of this method on magnetic insulators in which HSE06 gave a value, most of them with a U, the electronic permittivity was typically 5% from the measured one (12 crystals, whose mean errors reached 10%), and the static one typically 7% (15, many measured at room temperature, whose mean errors reached 21%)."}, "notes": ["Perturbation theory here doesn't take r²SCAN with spin, so the electronic permittivity is HSE06's, on the same structure.", "The indices and the reflectance, at normal incidence, hold well below the gap and above the vibrations, and the polarisability is by Clausius and Mossotti's relation. A single permittivity is a mean over directions, and the single index and the reflectance follow from the mean electronic permittivity. The principal indices are listed lowest first, and the birefringence is their spread.", "Tensors have x along a and y in the plane of a and b, and a Born tensor is that of the atom at its site's listed position, with a row for each direction of the field.", "The listed frequencies are harmonic, at Γ and transverse, with each degenerate set given once. Stability away from Γ wasn't calculated.", "The remaining notes are on the crystal's structure and ground state.", "In our tests on oxides, the gap in r²SCAN with a U missed measured ones by 0.5 eV on average, and was about as often too wide as too narrow.", "r²SCAN+U can choose the wrong magnetic order, or give one to a crystal that really has none."], "structure": {"cell": {"a": 4.857, "c": 13.378}, "sites": [["Co", "6c", 0, 0, 0.1559], ["Cr", "6c", 0, 0, 0.3501], ["O", "18f", 0.007, 0.3087, 0.7523]], "relaxed_in": "r²SCAN+U (U = 2.3 eV on Co and 1 eV on Cr)", "starting_structure": "a calculated one from the Open Quantum Materials Database"}, "values": {"static_permittivity": 9.69, "electronic_permittivity": 6.2, "ionic_permittivity": 3.49, "refractive_index": 2.49, "principal_refractive_indices": [2.474, 2.474, 2.525], "birefringence": 0.051, "reflectance_below_the_gap": 0.182, "electronic_polarisability_Å3_per_formula_unit": 6.9, "static_permittivity_tensor": [[9.23, 0, 0], [0, 9.23, 0], [0, 0, 10.6]], "electronic_permittivity_tensor": [[6.12, 0, 0], [0, 6.12, 0], [0, 0, 6.37]], "born_charges_e": [{"site": "Co", "mean": 2.45, "tensor": [[2.48, -0.22, 0], [0.22, 2.48, 0], [0, 0, 2.39]]}, {"site": "Cr", "mean": 3.12, "tensor": [[2.94, 0.45, 0], [-0.45, 2.94, 0], [0, 0, 3.48]]}, {"site": "O", "mean": -1.86, "tensor": [[-1.66, 0.26, -0.69], [0.41, -1.96, -0.41], [-0.75, -0.48, -1.95]]}], "infrared_active_frequencies_cm-1": [312, 416, 449, 467, 567, 583, 633, 636], "permittivity_that_each_adds": [0.16, 0.16, 0.02, 0.04, 1.22, 1.23, 0.02, 0.64], "other_optical_frequencies_cm-1": [266, 322, 342, 368, 416, 490, 549, 578, 628, 672], "highest_polar_longitudinal_frequency_cm-1": 735}, "ground_state": {"method": "r²SCAN+U", "program": "dft", "energy_above_hull_meV_per_atom": 61, "magnetic_order": "antiferromagnetic"}, "notes_on_the_results": {"notes": ["Of the 3.49 that the ions add to the mean permittivity, 1.23 comes from the vibration at 583 cm⁻¹ (kinetic energy 83% O and 12% Co), 1.22 from that at 567 cm⁻¹ (77% O and 17% Co) and 0.64 from that at 636 cm⁻¹ (88% O). The lowest vibration that adds 0.1 or more is at 312 cm⁻¹ (54% Cr and 42% Co), and adds 0.16. The polar vibrations' mean frequency, weighted by what each adds and taken over inverse squares, is 541 cm⁻¹.", "The lowest optical vibration's kinetic energy is 71% Cr and 25% Co, and the highest one's 99% O.", "The structure's symmetry forbids piezoelectricity.", "For comparison, the crystal was relaxed again and calculated wholly in PBEsol, with a U of 3.32 eV on Co and 2.8 eV on Cr. Its volume there is 1.3% smaller. Its gap on the k-mesh is then 2.00 eV. That gives a mean electronic permittivity of 8.48 and a static one of 11.5, with the lowest vibration at 267 cm⁻¹. That relaxation, and any run in PBEsol with phonons or Berry phases, count in this record's times, but not in its values."]}, "run_times": {"this_property": ["r²SCAN+U finite-difference Γ-point phonons with their ground state (10 atoms, 196 k-points, spin-polarised): 3.8 min on 16 vCPUs (AMD EPYC).", "r²SCAN+U single point with Berry-phase polarisation (10 atoms, 6×6×6 k-mesh, spin-polarised): 27 s on 4 vCPUs (Intel Xeon).", "r²SCAN+U single point with Berry-phase polarisation, 10 runs (10 atoms, 6×6×6 k-mesh, spin-polarised): 12 to 54 s each on 16 vCPUs, summing to 5.5 min.", "HSE06 single point (10 atoms, 4×4×4 k-mesh, spin-polarised): 52 s on 16 vCPUs (AMD EPYC).", "HSE06 DFPT permittivity and Born charges with their ground state (10 atoms, 4×4×4 k-mesh, further k-points of its own for the field's response, spin-polarised): 88 s on 16 vCPUs (AMD EPYC).", "PBEsol+U single point, 2 runs (10 atoms, spin-polarised): 9 s (100 k-points) and 27 s (432 k-points) on 4 vCPUs (Intel Xeon).", "PBEsol+U relaxation (10 atoms, 100 k-points, spin-polarised, 6 steps): 18 s on 4 vCPUs (Intel Xeon).", "PBEsol+U single point with band energies (10 atoms, 432 k-points, bands at 146 k-points, spin-polarised): 19 s on 16 vCPUs (Intel Xeon).", "PBEsol+U single point with band energies, 2 runs (10 atoms, 432 k-points, spin-polarised): 27 s (bands at 18 k-points) and 45 s (bands at 22 k-points) on 4 vCPUs (Intel Xeon).", "PBEsol+U DFPT Γ-point phonons, permittivity and Born charges with their ground state (10 atoms, 196 k-points, further k-points of its own for the field's response, spin-polarised): 36 s on 16 vCPUs (AMD EPYC).", "Together these used 3.5 vCPU-hours."]}}